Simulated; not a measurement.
{"property": "capture of carriers at a defect's level", "host": "silicon", "formula": "Si", "space_group": "Fd-3m", "defect": "an interstitial Mg", "symbol": "Mg_i", "level": "(+2/+1)", "series": ["Capture at the levels of Mg_i in silicon", "Capture at the (+2/+1) level of Mg_i in silicon, alone and with a neighbouring defect", "Capture at the (+2/+1) level of interstitials in silicon", "Capture at the (+2/+1) level of interstitial Mg, in several hosts"], "method": "Every value is calculated by DFT, and not measured, in our plane-wave PAW DFT code. Each is under its method's name: the screened hybrid HSE06; DD-r²SCAN, which is r²SCAN with a share of 1/ε∞ = 0.089 of unscreened exact exchange; the middle-range hybrid HISS; or plain r²SCAN, whose gap is too narrow. The cell has 216 sites, on r²SCAN's lattice, with a shifted 2×2×2 k-mesh and smooth cutoffs centred on 300 eV (HSE06, DD-r²SCAN, HISS and r²SCAN). Each charge's start came from a search of many sites, shapes and spins in r²SCAN and HSE06. HSE06 relaxed those starts. To find two states that a downhill path joins, one charge's structure is then given the other charge and relaxed. Each method relaxed both states at those spins, and followed each along the line through the minima, with closed shells kept unpolarised. Lower electronic states were searched for at both minima's structures, and not at the other points. The points take a looser SCF tolerance than the default, which moved a test's energy by under 0.2 meV. Where the carrier leaves its orbital on the defect, the difference of the two curves is extended as a straight line. Levels have Kumagai and Oba's correction (Phys. Rev. B 89, 195205), and count from that method's own band edges. Cross-sections follow Alkauskas, Yan and Van de Walle (Phys. Rev. B 90, 075202), on each method's anharmonic curves. All take HSE06's electron–phonon coupling with the bands within 26 meV of the edge, uncorrected for the cell's charge, and a point charge's Sommerfeld factor at HSE06's harmonic mean mass. That analysis is by our own code. There is no spin–orbit coupling, dispersion term, vibrational entropy or narrowing of the gap by vibrations.", "lab_check": {"result": "This kind missed most of the marks that were set before it was compared with measurements. Only its levels passed. The figures are HSE06's, mostly for Si, Ge and GaN, and no gate oxide or silicon nitride was checked.", "levels": "Passed in HSE06 and DD-r²SCAN, and missed in the other two. 55 of 57 were found, and missed by 0.13 eV on average (10% of the gap), and by up to 0.67. DD-r²SCAN's missed by 0.13, HISS's by 0.18 and r²SCAN's by 0.28. Differences within a host missed by 0.14 eV, which is 90% of their mean size, though those over 0.2 eV had the right sign in 93% of pairs. The only three in oxides (Ga₂O₃ and ZnO) were all about 0.4 eV too shallow (34 to 71% of their depth). HSE06's gaps of GaN and AlN are 8% too narrow, and the other hybrids' 5 to 16% too wide. Oxides' gaps may be further off.", "relaxation_energies": "Missed. 20 were too large by 0.17 eV on average (53% of the measured mean), as an offset and not a factor, and the other hybrids' were larger still. In GaN about 0.07 eV of that comes from how the measured ones are defined. Changes within a host were good to 28%, and those over 0.1 eV had the right sign in 96% of pairs. Ten phonon energies were 37% too low, largely as they leave out the ions beyond the cell.", "light": "Missed. All 16 energies were too low, by 0.45 eV on average (17%; DD-r²SCAN's missed by 12% and HISS's by 11%) and by up to 1.3 in ZnO, though changes over 0.2 eV within a host all had the right sign. Ten widths in GaN were within 11% on average, but their order was unreliable.", "cross_sections": "Missed badly. 30 of 44 got a value. The 16 that release under three times their relaxation energy were off by a median factor of 10, and by up to 10⁵. The other 14 were off by a median factor of about 6,000, and by up to 10¹⁰ or more, nearly all too low, as were all 7 at attractive centres.", "barriers": "Missed. The cross-sections' own had a value for only 11, which missed by 0.02 eV on average, or as much as their size. Of the 16 classical barriers on the curves, 8 were under 0.1 eV, and the rest were 0.12 to 2.3 eV. So a high barrier or a small cross-section here doesn't show that the real capture is slow."}, "known_error": "A random sample, of 69 levels of 25 defects, was repeated in HSE06 in a cell about twice as large, at one k-point. In gaps over 2 eV the levels moved by 0.3% of the gap on average, the relaxation energies by 1.5% of their mean and the barriers by 5% of theirs. In narrower gaps those were 1.3%, 7% and 27%, the last mostly in a few cases. Cross-sections typically moved under twofold, but at worst by over 10⁵ (in Ge). By the later, fuller set of those repeats, about one in nine distances between the minima, and one in seven Huang–Rhys factors, moved by 10% or more. Searching 26 crossings in all coordinates changed their barriers by about 20% of their mean, and lowered 5 by over 0.1 eV. In a small cell, VASP's HSE06 repeated 172 sums of the two relaxation energies to 0.3% of their mean in the wider gaps, and to 0.5% in the narrower. In one more it ended in another electronic state, and was 55% higher. A barrier that rests on an extended curve is rough. Searching 47 defects again, with three times the random moves, found a state that was over 0.1 eV lower at 5 of their 154 stable charges (3%), all in oxides.", "definitions": "Q is the mass-weighted distance along the straight line from the higher charge's minimum (x = 0) to the lower's (x = 1). A charge's relaxation energy is its energy at the other's structure above its own minimum. Its phonon energy is from the cell's curvature along Q about that minimum, and its Huang–Rhys factor counts the phonons in its relaxation. A barrier on the curves is the least classical energy at which the two states meet, with the carrier at its band's edge. Tunnelling or a crossing off the line can make a real activation energy far lower, and a repulsive centre's field adds to it. Marcus's is (released − λ)²/4λ, for the mean relaxation energy λ, where the two are within twofold. A capture is inverted if it releases more than the final charge's relaxation energy. Light's energies are vertical ones, between the level and that band's edge. They're given where they lie in the gap and both charges keep the carrier on the defect, and don't show that it glows. A width is at half height, for a Gaussian. It takes one vibration along the line for all those in the cell, and so is narrower than they would give wherever soft and stiff ones both take part. A cross-section is for direct capture by many phonons alone, into one final structure, and is the coefficient over √(3kT/m), with the density-of-states mass. It leaves out capture through excited or hydrogen-like states, other vibrations, Auger capture and light, so a real one can be far larger. The carrier is taken to be in its band, though many oxides trap holes by themselves. A host's atom between the sites, with an empty site beside it, has sometimes just swung aside by about 1 Å, with its bonds whole. A small v is a vacancy.", "notes_with_values_in_HSE06_unless_they_name_another_method": ["Some of these results are doubtful; see the notes after them."], "band_gap_eV": {"HSE06": 1.14, "DD-r²SCAN": 1.15, "HISS": 1.42, "r²SCAN": 0.77}, "level_above_valence_band_eV": {"HSE06": 0.89, "DD-r²SCAN": 0.85, "HISS": 1.16, "r²SCAN": 0.56}, "distance_between_the_minima_u½Å": {"HSE06": 0.22, "DD-r²SCAN": 0.22, "HISS": 0.21, "r²SCAN": 0.19}, "longest_move_of_an_atom_Å": {"HSE06": 0.01, "DD-r²SCAN": 0.01, "HISS": 0.01, "r²SCAN": 0.01}, "states": [{"charge": 2, "net_spin_μB": 0, "structure_in_HSE06": "One Mg lies between the sites, with 10 Si at 2.50 to 2.78 Å.", "relaxation_energy_eV": {"HSE06": 0.01, "DD-r²SCAN": 0.01, "HISS": 0.01, "r²SCAN": 0.0}, "phonon_energy_meV": {"HSE06": 32, "DD-r²SCAN": 32, "HISS": 33, "r²SCAN": 32}, "Huang_Rhys_factor": {"HSE06": 0.18, "DD-r²SCAN": 0.18, "HISS": 0.17, "r²SCAN": 0.14}}, {"charge": 1, "net_spin_μB": 1, "structure_in_HSE06": "One Mg lies between the sites, with 10 Si at 2.50 to 2.77 Å.", "relaxation_energy_eV": {"HSE06": 0.01, "DD-r²SCAN": 0.01, "HISS": 0.01, "r²SCAN": 0.0}, "phonon_energy_meV": {"HSE06": 31, "DD-r²SCAN": 32, "HISS": 32, "r²SCAN": 31}, "Huang_Rhys_factor": {"HSE06": 0.17, "DD-r²SCAN": 0.17, "HISS": 0.16, "r²SCAN": 0.13}}], "electron_capture": {"reaction": "Mg_i(+2) + e⁻ → Mg_i(+1)", "centre": "attractive", "energy_released_eV": {"HSE06": 0.25, "DD-r²SCAN": 0.29, "HISS": 0.26, "r²SCAN": 0.22}, "barrier_rests_on_an_extended_curve_in": "HSE06, DD-r²SCAN, HISS and r²SCAN", "barrier_on_the_curves_eV": {"HSE06": "over 2.5", "DD-r²SCAN": "over 2.5", "HISS": "over 2.5", "r²SCAN": "over 2.5"}, "Marcus's_barrier_eV": {"HSE06": "over 2.5", "DD-r²SCAN": "over 2.5", "HISS": "over 2.5"}, "emitted_light_eV": {"HSE06": 0.25, "DD-r²SCAN": 0.29, "HISS": 0.25, "r²SCAN": 0.21}, "its_width_at_0_K_eV": {"HSE06": 0.03, "DD-r²SCAN": 0.03, "HISS": 0.03, "r²SCAN": 0.03}, "absorbed_light_that_frees_the_carrier_eV": {"HSE06": 0.26, "DD-r²SCAN": 0.3, "HISS": 0.26, "r²SCAN": 0.22}, "doubts_on_the_cross_section": "In HSE06 the capture releases over three times its relaxation energy, where one vibration gives far too little, and other routes usually take over. An attractive centre often captures much faster through its hydrogen-like states.", "direct_multiphonon_cross_section_at_300_K_cm²": {"HSE06": 5.2e-22, "DD-r²SCAN": 1.2e-22, "HISS": 7.6e-22, "r²SCAN": 2.3e-20}, "its_range_among_the_hybrids_in_decades": 0.8, "in_HSE06": {"coupling_eV_per_u½Å": 0.03, "coupling_taken_at": "Mg_i(+1)", "Sommerfeld_factor_at_300_K": 15.0, "coefficient_at_300_K_cm³_per_s": 1.1e-14, "cross_section_cm²": {"150 K": 2.3e-22, "450 K": 1.3e-21}, "its_activation_energy_near_300_K_eV": 0.05}}, "hole_capture": {"reaction": "Mg_i(+1) + h⁺ → Mg_i(+2)", "centre": "repulsive", "energy_released_eV": {"HSE06": 0.89, "DD-r²SCAN": 0.85, "HISS": 1.16, "r²SCAN": 0.56}, "barrier_on_the_curves_eV": {"HSE06": "over 2.5", "DD-r²SCAN": "over 2.5", "HISS": "over 2.5", "r²SCAN": "over 2.5"}, "Marcus's_barrier_eV": {"HSE06": "over 2.5", "DD-r²SCAN": "over 2.5", "HISS": "over 2.5"}, "emitted_light_eV": {"HSE06": 0.88, "DD-r²SCAN": 0.85, "HISS": 1.16, "r²SCAN": 0.55}, "its_width_at_0_K_eV": {"HSE06": 0.03, "DD-r²SCAN": 0.03, "HISS": 0.03, "r²SCAN": 0.03}, "absorbed_light_that_frees_the_carrier_eV": {"HSE06": 0.89, "DD-r²SCAN": 0.86, "HISS": 1.17, "r²SCAN": 0.56}, "doubts_on_the_cross_section": "In HSE06 the capture releases over three times its relaxation energy, where one vibration gives far too little, and other routes usually take over. The coupling along the line is very weak, as it is where symmetry forbids it, so other vibrations, or a band just past the edge, may carry the capture.", "direct_multiphonon_cross_section_at_300_K_cm²": {"HSE06": "under 1e-24", "DD-r²SCAN": "under 1e-24", "HISS": "under 1e-24", "r²SCAN": "under 1e-24"}, "in_HSE06": {"coupling_eV_per_u½Å": 0.0003, "coupling_taken_at": "Mg_i(+2)", "Sommerfeld_factor_at_300_K": 0.042}}, "agreement_between_methods": {"the_level_lies": {"in the gap's upper half": "HSE06, DD-r²SCAN, HISS and r²SCAN"}, "the_lower_barrier_on_the_curves_is": {"neither, within 0.05 eV or both too high": "HSE06, DD-r²SCAN, HISS and r²SCAN"}, "the_electron's_capture_is": {"inverted": "HSE06, DD-r²SCAN, HISS and r²SCAN"}, "the_hole's_capture_is": {"inverted": "HSE06, DD-r²SCAN, HISS and r²SCAN"}, "range_of_λ_among_the_hybrids_as_percent_of_its_mean": 6}, "atoms_in_HSE06": {"orbital_that_takes_the_carrier": "By Löwdin's projections at x = 0.5 and one k-point, which can make like atoms differ, it has 9% on Mg1 (mostly s), and 26% on the half of the atoms that is furthest from the defect.", "bonds_and_near_distances_that_change_most_Å_from_+2_to_+1": ["Si10–Mg1 2.778 → 2.771", "Si7–Mg1 2.778 → 2.772", "Si9–Mg1 2.778 → 2.772", "Si6–Mg1 2.778 → 2.772", "Si8–Mg1 2.778 → 2.772", "Si5–Mg1 2.778 → 2.772"], "columns": "atom | place at x = 0, in Å from the defect's middle | move to x = 1, in Å | moments at x = 0 and 1, in μB", "nearest_atoms": ["Mg1 | 0.00 0.00 0.00 | 0.00 0.00 0.00 | 0.00 0.06", "Si1 | -1.45 1.45 -1.45 | 0.00 0.00 0.00 | 0.00 0.02", "Si2 | 1.45 1.45 1.45 | 0.00 0.00 0.00 | 0.00 0.02", "Si3 | -1.45 -1.45 1.45 | 0.00 0.00 0.00 | 0.00 0.02", "Si4 | 1.45 -1.45 -1.45 | 0.00 0.00 0.00 | 0.00 0.02", "Si5 | 0.00 -2.78 0.00 | 0.00 0.01 0.00 | 0.00 0.01", "Si6 | 0.00 0.00 -2.78 | 0.00 0.00 0.01 | 0.00 0.01", "Si7 | 2.78 0.00 0.00 | -0.01 0.00 0.00 | 0.00 0.01", "Si8 | -2.78 0.00 0.00 | 0.01 0.00 0.00 | 0.00 0.01", "Si9 | 0.00 0.00 2.78 | 0.00 0.00 -0.01 | 0.00 0.01", "Si10 | 0.00 2.78 0.00 | 0.00 -0.01 0.00 | 0.00 0.01", "Si11 | -4.10 1.38 1.38 | 0.00 0.00 -0.01 | 0.00 0.01", "Si12 | -2.73 2.73 2.73 | 0.00 0.00 0.00 | 0.00 0.01", "Si13 | 2.73 2.73 -2.73 | 0.00 0.00 0.00 | 0.00 0.01"]}, "curves_in_HSE06": {"columns": "x | Q in u½Å | the cell's energy in eV above its own minimum, of Mg_i(+2) | of Mg_i(+1). Brackets mark a point that the curve leaves out, as one charge's electrons are changing their state there or before it, and a dash one that wasn't obtained.", "points": ["-21.35 | -4.62 | 2.600 | –", "-15.67 | -3.39 | 1.400 | (1.499)", "-10.26 | -2.22 | 0.600 | 0.691", "-4.96 | -1.07 | 0.140 | 0.193", "0.00 | 0.00 | 0.000 | 0.005", "0.50 | 0.11 | 0.001 | 0.001", "1.00 | 0.22 | 0.006 | 0.000", "6.03 | 1.30 | 0.207 | 0.140", "11.43 | 2.47 | 0.743 | 0.600", "16.94 | 3.66 | 1.629 | 1.400", "22.71 | 4.91 | 2.927 | 2.600"]}, "host_crystal": {"primitive_cell_Å": ["0.0000 2.7221 -2.7221", "-2.7221 -2.7221 0.0000", "0.0000 2.7221 2.7221"], "supercell_matrix": [[-3, -6, -3], [-3, 0, 3], [-3, 0, -3]], "nearest_image_Å": 16.3, "means_over_directions_in_HSE06": {"optical_permittivity": 11.22, "static_permittivity": 11.2}, "masses_of_one_band_and_valley_in_HSE06": {"electron": {"density_of_states": 0.32, "harmonic_mean": 0.26}, "hole": {"density_of_states": 0.57, "harmonic_mean": 0.22}}}, "notes_on_the_results": {"notes_with_values_in_HSE06_unless_they_name_another_method": ["In HSE06, DD-r²SCAN, HISS and r²SCAN the carrier's orbital reaches across much of the cell, so its values may depend on the cell's size."]}, "run_times": ["HSE06 relaxation and search for lower electronic states in our DFT code, 3 runs (217 atoms): 26 to 33 s each on one H200.", "HSE06 in our DFT code: both charges' relaxations, the points of both curves, and the searches for lower electronic states (217 atoms): 209 s on one H200.", "HSE06 relaxation of the perfect supercell, and band edges in the primitive cell, in our DFT code (216 atoms): 23 s on one H200.", "HSE06 electron–phonon couplings with the band edges in our DFT code (217 atoms): 214 s on one H200.", "DD-r²SCAN in our DFT code: both charges' relaxations, the points of both curves, and the searches for lower electronic states (217 atoms): 277 s on one H200.", "DD-r²SCAN relaxation of the perfect supercell, and band edges in the primitive cell, in our DFT code (216 atoms): 19 s on one H200.", "HISS in our DFT code: both charges' relaxations, the points of both curves, and the searches for lower electronic states (217 atoms): 226 s on one H200.", "HISS relaxation of the perfect supercell, and band edges in the primitive cell, in our DFT code (216 atoms): 29 s on one H100.", "r²SCAN in our DFT code: both charges' relaxations, the points of both curves, and the searches for lower electronic states (217 atoms): 1,662 s on 32 vCPUs (AMD EPYC).", "r²SCAN relaxation of the perfect supercell, and band edges in the primitive cell, in our DFT code (216 atoms): 36 s on 32 vCPUs (AMD EPYC)."]}